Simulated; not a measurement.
{"formula": "NbNiAl2", "space_group": "P4/mmm", "property": "relaxed structure and formation energy", "method": {"name": "r²SCAN", "program": "dft", "known_error": "On alloys and other crystals with few anions or none in our tests, it missed measured formation enthalpies by 0.05 eV per atom and volumes by 1.5% on average. Its competing phases and elements may have used any of our builds. Put on one zero, their energies agreed within 0.13 meV per atom in nine of ten, but about one magnetic run in fifty ended in another state."}, "notes": ["A learned potential took the relaxation's first steps, and DFT finished it. No distortion of lower symmetry was looked for, except any that an order of spins or orbitals brings, so the crystal may be unstable against one.", "The hull is built from a list of measured and predicted phases of these elements, in the same method. Most of those were relaxed by a learned potential and then loosely by DFT, which in a few left the potential's cell as it was.", "In our tests the cohesive energies of 22 transition metals missed by 0.4 eV per atom on average, and a compound carries its elements' errors in proportion.", "The states at the Fermi level are averaged over about 0.1 eV.", "The formation energy is relative to bcc Nb, ferromagnetic fcc Ni and fcc Al.", "Our list of phases has no other structure of this formula, so none was compared."], "structure": {"cell": {"a": 2.856, "c": 6.935}, "sites": [["Nb", "1a", 0, 0, 0], ["Ni", "1b", 0, 0, 0.5], ["Al", "2h", 0.5, 0.5, 0.2947]], "relaxed_in": "r²SCAN", "before_relaxation": {"source": "a calculated one from the Alexandria database", "space_group": "P4/mmm", "cell": {"a": 2.868, "c": 7.018}, "sites": [["Nb", "1a", 0, 0, 0], ["Ni", "1b", 0, 0, 0.5], ["Al", "2h", 0.5, 0.5, 0.2936]]}}, "values": {"formation_energy_eV_per_atom": -0.539, "energy_above_hull_meV_per_atom": 64, "cohesive_energy_eV_per_atom": 5.11, "band_gap_eV": 0.0, "states_at_fermi_level_per_eV_per_atom": 0.44, "unenhanced_sommerfeld_coefficient_mJ_per_K2_per_mol_of_atoms": 1.04, "density_g_per_cm3": 6.03, "volume_Å3_per_atom": 14.14, "magnetic_order": "none", "dimensions_of_bonding": 3, "is_polar": false, "nearest_neighbours_Å": {"Ni–Al": 2.47, "Nb–Nb": 2.86}, "neighbours": {"Nb": "4 Nb at 2.86 Å and 8 Al at 2.87 Å [cuboctahedron]", "Ni": "8 Al at 2.47 Å and 4 Ni at 2.86 Å [distorted cuboctahedron]", "Al": "4 Ni at 2.47 Å, 5 Al (1 at 2.85 and 4 at 2.86 Å) and 4 Nb at 2.87 Å"}, "shortest_distances_of_other_pairs_Å": {"Nb–Ni": 3.47}, "lowest_mixture_of_other_formulas": [{"formula": "Nb2NiAl3", "space_group": "P6_3/mmc", "share_of_atoms": 0.75, "formation_energy_eV_per_atom": -0.578, "structure_is_from": "OQMD"}, {"formula": "NiAl", "space_group": "Pm-3m", "share_of_atoms": 0.25, "formation_energy_eV_per_atom": -0.676, "structure_is_from": "the Materials Project"}], "energy_above_that_mixture_meV_per_atom": 64}, "notes_on_the_results": {"notes": ["No lower state came from starting with parallel or opposed spins."]}, "run_times": {"relaxation_and_ground_state": ["The learned potential PET-OMat, first guess at the structure, which DFT may not use (4 atoms): 9 s on 4 vCPUs (Intel Xeon).", "r²SCAN single point, 9 runs: from 6 s (4 atoms, 576 k-points, light settings) to 18 s (8 atoms, 288 k-points, spin-polarised, light settings) on 4 vCPUs (Intel Xeon), summing to 1.8 min.", "r²SCAN relaxation (4 atoms, 648 k-points, 6 steps): 11 s on 4 vCPUs (Intel Xeon).", "r²SCAN relaxation (4 atoms, 3,888 k-points, 5 steps): 5 s on 16 vCPUs (AMD EPYC).", "r²SCAN single point with band energies (4 atoms, 768 k-points, bands at 337 k-points): 11 s on 4 vCPUs (Intel Xeon).", "Together these used 10 vCPU-minutes."]}}